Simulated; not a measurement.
{"formula": "Ge2MoO6", "space_group": "C2/c", "property": "magnetic ordering temperature, exchange couplings and magnons", "method": {"name": "r²SCAN+U (U = 2.7 eV on Mo) fit to collinear orders' energies, with a classical Monte Carlo", "program": "The DFT code and UppASD 6.0.2", "known_error": "On oxides and fluorides with a U it was mostly too low, and came within a quarter of the measured ordering temperature for 7 of 9 in our first test but only 1 of 11 in a second, where it gave 0.1 to 2 times the measured one, and it was far too high for a ferromagnetic iodide."}, "notes": ["The couplings are from the energies of collinear orders, with the relaxed crystal held. 14 runs were made, in cells of up to 36 atoms. The k-meshes have 18 to 36 points.", "The Curie–Weiss temperature is much rougher than an ordering temperature, and can have the wrong sign where couplings compete.", "A coupling's neighbours are the number of such pairs that an atom of its first site has, on average.", "With the same couplings, quantum spins S would have mean-field and Curie–Weiss temperatures (S + 1)/S times as large as these classical ones.", "With a U the couplings and magnons may still be too strong. Classical spins order too low, which can hide that in the temperature.", "The remaining notes are on the crystal's structure and ground state.", "The gap in r²SCAN+U may be too narrow, but a U on Mo or W can also open a gap in a crystal that is really a metal.", "r²SCAN+U can choose the wrong magnetic order, or give one to a crystal that really has none."], "caution": "The crystal's structure or ground state is in some doubt; see the notes after the results.", "values": {"curie_temperature_K": 22, "mean_field_temperature_K": 60, "curie_weiss_temperature_K": 60, "model_keeps_the_order": true, "magnon_bandwidth_meV": 31, "spin_wave_stiffness_meV_Å2": 22, "exchange_stiffness_pJ_per_m": 0.15, "mean_spins_with_what_they_induce_μB": {"Mo": 2.0}, "chief_couplings": [{"pair": "Mo–Mo", "distance_Å": 3.28, "neighbours": 2, "J_meV": 7.28}, {"pair": "Mo–Mo", "distance_Å": 5.59, "neighbours": 2, "J_meV": 0.12}, {"pair": "Mo–Mo", "distance_Å": 5.65, "neighbours": 2, "J_meV": -0.22}, {"pair": "Mo–Mo", "distance_Å": 6.71, "neighbours": 4, "J_meV": 0.27}]}, "structure": {"cell": {"a": 9.91, "b": 9.035, "c": 5.649, "beta": 109.71}, "sites": [["Ge", "8f", 0.1961, 0.0879, 0.2373], ["Mo", "4e", 0, 0.4077, 0.25], ["O", "8f", 0.1138, 0.4272, 0.6428], ["O", "8f", 0.1308, 0.0087, 0.4571], ["O", "8f", 0.1357, 0.2683, 0.1957]], "relaxed_in": "r²SCAN+U (U = 2.7 eV on Mo)", "starting_structure": "a calculated one from the Alexandria database"}, "ground_state": {"method": "r²SCAN+U", "program": "dft", "energy_above_hull_meV_per_atom": 109, "magnetic_order": "ferromagnetic"}, "notes_on_the_results": {"notes": ["They are fitted to E = −Σ J e·e over pairs of unit vectors, so a positive J favours parallel spins. There are 5 couplings, out to 7.1 Å, which take in those of longer bonds. Of the couplings, 1 is too small to tell from none, and taken as none. The fit misses the energies by 0.08 meV per spin, where those energies span 16 meV per spin.", "All of one atom's couplings add up to: Mo +15.5 meV.", "In the model this order is stable against every small turn, so no spiral, canting or other order lies lower.", "The magnons are from linear spin-wave theory without anisotropy. Their stiffness is the geometric mean of three principal values that run from 14 to 53 meV Å².", "The remaining notes are on the crystal's structure and ground state.", "A U works against bonds between atoms of Mo or W, and favours moments in their place: in our tests with r²SCAN, it removed the pairs of MoO₂'s measured structure, and took the real La₂Mo₂O₇ from 9 to 67 meV per atom above the hull. Here such atoms have moments and lie near enough to bond, so those moments, the structure and any gap may be false, and the crystal may seem more stable than it is."]}, "run_times": {"this_property": ["r²SCAN+U single point, 2 runs (18 atoms, 36 k-points, spin-polarised): 16 to 28 s each on 4 vCPUs (AMD EPYC).", "r²SCAN+U single point, 12 runs (36 atoms, spin-polarised): from 11 s (18 k-points) to 21 s (24 k-points) on 16 vCPUs (AMD EPYC), summing to 3.0 min.", "UppASD, classical Heisenberg Monte Carlo temperature scan with the model's ground state and spin waves (2 spins and 10 couplings per cell, supercells of some thousands of spins): 18 s on 16 vCPUs (AMD EPYC).", "Together these used 56 vCPU-minutes."]}}